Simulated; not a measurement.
{"formula": "RaCeN2", "space_group": "P6_3/mmc", "property": "refractive index and optical absorption", "method": {"name": "r²SCAN by independent particles, moved to HSE06's gap, without excitons, local fields, phonons or spin–orbit coupling", "program": "dft", "known_error": "In our tests on 54 crystals with direct gaps over 1.2 eV, it missed the refractive index measured below the gap by 3% on average, while Abbe numbers were about a quarter too high, and absorption near the edge was often only half the measured."}, "notes": ["r²SCAN misplaces the f levels of Ce, so the transitions from or to them are unreliable.", "The onsets share the error of HSE06's gap. In our three tests on gaps that end in an empty f level, HSE06 without spin–orbit coupling lay 0 to 1.1 eV above the measured optical gap.", "The remaining notes are on the crystal's structure and ground state.", "Nearly all the compounds of Ra from which the hull is built are copies of like elements' compounds, so a missing competing phase is likelier than usual."], "caution": "Some of these results are doubtful; see the notes after them.", "values": {"refractive_index_at_long_wavelengths": 2.99, "electronic_permittivity": 8.94, "refractive_index_at_589_nm": 3.9, "refractive_index_at_589_nm_by_polarisation": {"across c": 3.83, "along c": 4.04}, "birefringence_at_long_wavelengths": 0.036, "birefringence_at_589_nm": 0.21, "abbe_number": null, "onset_of_direct_absorption_at_1_per_μm_eV": 1.78, "onset_above_band_gap_eV": 0.27, "onset_of_direct_absorption_at_10_per_μm_eV": 2.17, "direct_absorption_at_589_nm_per_μm": 6.0, "efficiency_of_an_ideal_solar_cell_0.5_μm_thick_by_direct_absorption_percent": 23.2}, "structure": {"cell": {"a": 3.712, "c": 12.921}, "sites": [["Ra", "2c", "1/3", "2/3", 0.25], ["Ce", "2a", 0, 0, 0], ["N", "4f", "1/3", "2/3", 0.5934]], "relaxed_in": "r²SCAN", "starting_structure": "a calculated one, made by putting other elements into a structure from the Materials Project or the Crystallography Open Database, with its cell estimated from like compounds, by learned potentials and a fit to DFT's volumes"}, "ground_state": {"method": "r²SCAN", "program": "dft", "energy_above_hull_meV_per_atom": 0, "magnetic_order": "none"}, "notes_on_the_results": {"notes": ["Every transition is moved up by 0.51 eV, which makes the least direct gap 1.62 eV, as in HSE06. The band gap in HSE06 is 1.51 eV, and without phonons nothing is absorbed between the two.", "The transition across r²SCAN's least direct gap, at M, is weak: its Kane energy 2|p|²/m is 0.10 eV, as a mean over polarisations (0.00 across c and 0.31 along c). The first transition at that point whose mean Kane energy is 1 eV or more lies 0.92 eV higher.", "Some polarisation reaches 1 per μm at 1.65 eV, and at 1.91 eV all of them do, a spread of 0.25 eV. By axis, it is first reached at 1.91 eV across c and 1.65 eV along c.", "Up to 9 eV, the mean ε₂, smoothed by 0.1 eV, has peaks of 10 at 2.8 eV and 7.8 at 8.8 eV.", "Light of 589 nm lies above the direct gap, so the index there is the real part of a complex one, which we haven't tested and which can change fast with the wavelength. The mean index rises by 0.2369 from 656 to 486 nm, for an Abbe number of 12.3, which doesn't count, since the crystal absorbs at or near those wavelengths.", "Sunlight (AM1.5G) offers 28.7 mA/cm² above the band gap of 1.51 eV, of which a film 500 nm thick on a mirror, with no reflection at its front, absorbs 20.9 by direct transitions. With only the radiative loss of a perfect absorber with that gap, a film's efficiency would be 23.2%.", "Spin–orbit coupling, which is left out, narrows the least direct gap by 0.10 eV, and may move the onsets by as much.", "The remaining notes are on the crystal's structure and ground state.", "At its size, the gap in r²SCAN is typically 20 to 40% too narrow, by our tests, and can be under half the real one."]}, "run_times": {"this_property": ["HSE06 single point with band energies (8 atoms, 192 k-points, bands at 6 k-points): 58 min on 16 vCPUs (Intel Xeon).", "r²SCAN single point with independent-particle optics, 2 runs (8 atoms, 192 k-points): 25 s (1 k-point for the optics, 46 empty bands) and 6.7 min (65 empty bands, k·p interpolation between the k-points) on 4 vCPUs (Intel Xeon).", "Together these used 16 vCPU-hours."]}}